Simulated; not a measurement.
{"formula": "ThNi5", "space_group": "P6/mmm", "property": "electron–phonon coupling and superconductivity", "method": {"name": "An attempt at harmonic phonons and their coupling to the electrons by linear response in r²SCAN, without spin–orbit coupling, and then at the isotropic Eliashberg equations, with an assumed μ* of 0.13, the conventional value (arXiv:cond-mat/9604124), which we take at the phonons' root mean square energy", "program": "dft", "known_error": "In our tests on 39 superconductors it gave 0.3 to 5.5 times the measured transition temperature, and typically 1.3 times, on 20 its λ was typically 1.5 times the value inferred from experiment, and a few metals that hardly superconduct, or don't, got transitions of up to 12 K."}, "caution": "Some of these results are doubtful; see the notes after them.", "values": {"electron_phonon_coupling_lambda": null, "superconducting_temperature_K": null}, "structure": {"cell": {"a": 4.905, "c": 3.951}, "sites": [["Th", "1a", 0, 0, 0], ["Ni", "2c", "1/3", "2/3", 0], ["Ni", "3g", 0.5, 0, 0.5]], "relaxed_in": "r²SCAN", "starting_structure": "a measured one from the Crystallography Open Database"}, "ground_state": {"method": "r²SCAN", "program": "dft", "energy_above_hull_meV_per_atom": 0, "magnetic_order": "ferromagnetic"}, "notes_on_the_results": {"notes": ["No value is given. The ground state has moments, which a run in PBEsol didn't keep, and this calculation is of the crystal without them.", "The run's numbers follow all the same. They may be far off.", "The DFT code relaxed the crystal again in r²SCAN, where its volume is 0.3% smaller. Linear response gave its harmonic phonons and their coupling to the electrons, on a mesh that stands for a supercell 12 Å wide. The electrons' smearing of 0.4 eV, with which the phonons were calculated, can hide a weak charge-density wave. For the sums over the Fermi surface, the phonons and their coupling were interpolated onto a much denser mesh.", "Coupling: λ = 0.32, with 1.44 states per eV per atom at r²SCAN's Fermi level. The density of states is averaged over much less than 0.1 eV, and a mean over that range differs from it. The phonons that couple have a logarithmic mean of 15.8 meV and a root mean square of 19.2 meV, so λ⟨ω²⟩ = 119 meV². That product goes inversely as the mass of the atoms that move, so it weighs light atoms most, and compares the strength of scattering only between crystals of like masses. The highest phonon is 41.5 meV.", "Phonons under 16.3 meV give half of λ. By wavevector, the 43% of the zone that couples most strongly gives half. The three lowest of the 18 branches give 25%. By the atoms that move, Th gives 0.07 and Ni gives 0.25.", "Transition: the isotropic Eliashberg equations give none down to 0.1 K with an assumed repulsion of μ* = 0.13, and 0.16 K with 0.10. The anisotropic equations, which let the gap vary over the Fermi surface as it can in a clean crystal, and follow the density of states away from the Fermi level, give 0.15 K.", "The coupling makes the electrons 1 + λ = 1.32 times as heavy, and with that their heat capacity over the temperature is γ = 27.04 mJ/(mol K²) per formula unit. The bands alone give a plasma energy of E = 3.8 eV and a Fermi speed of v = 0.23 × 10⁶ m/s, in the mean over directions. With no isotropic transition, no gap, penetration depth or coherence length is given.", "With an eighth of the points on the mesh for the Fermi surface, λ comes out 2% lower. The full mesh's density of states is within 3% of the converged one. The phonons' own mesh wasn't refined. The phonons were calculated directly at none of the wavevectors that would double the primitive cell, so an instability there could be missed.", "The Fermi level lies on a narrow peak, where the density of states is 31% above its mean over about 0.2 eV either way. The smeared phonons don't feel that peak, and scattering would wash it out, so λ may be too high. Spin–orbit coupling is left out, which may matter with Th.", "The remaining notes are on the crystal's structure and ground state.", "DFT often gives a metal weak moments that the real one lacks, so this one's may not be real."]}, "run_times": {"this_property": ["r²SCAN single point, 2 runs (6 atoms): 6 s (150 k-points) and 13 s (1,300 k-points) on 4 vCPUs (AMD EPYC).", "r²SCAN relaxation (6 atoms, 640 k-points, 9 steps): 17 s on 4 vCPUs (AMD EPYC).", "r²SCAN DFPT electron–phonon coupling with its ground state, Boltzmann resistivity and Eliashberg equations (6 atoms, 9×9×9 k-mesh, 3×3×3 q-mesh, 22×22×22 fine k- and q-mesh): 8.0 min on 60 vCPUs (Intel Xeon).", "Together these used 8.0 vCPU-hours."]}}